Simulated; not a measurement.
{"formula": "GaN", "space_group": "P6_3mc", "property": "the elastic constants, and the bulk, shear and Young's moduli", "method": {"name": "small strains, starting from the crystal as relaxed in LAK", "program": "VASP 6.6.1", "run_in": "LAK", "as_run": ["VASP strained the relaxed crystal, in LAK."], "in_general": "The cell is strained slightly along each independent direction, its atoms are relaxed, and the elastic constants are read from the stresses, in the ground state's own method and magnetic order. The moduli are Hill's means for a dense polycrystal at 0 K. They say how a perfect crystal gives at first, and nothing of when it yields or breaks. Our DFT code, VASP or ABINIT gives the forces and stresses, and our own scripts fit the constants to them. Outside our DFT code they also relax the atoms, and they correct VASP's stress for its cutoff."}, "notes": ["VASP strained the relaxed crystal, in LAK."], "values": {"bulk_modulus_in_GPa": 182, "shear_modulus_in_GPa": 118, "Young's_modulus_in_GPa": 291}, "structure": {"cell": {"a": 3.22, "c": 5.238}, "sites": [["Ga", "2b", "1/3", "2/3", 0], ["N", "2b", "1/3", "2/3", 0.3775]], "relaxed_in": "LAK", "starting_structure": "a calculated one from the Materials Project"}, "notes_on_the_results": {"notes": ["Elastic constants in GPa (atoms relaxed under strains of about 1%, x along a and y in the plane of a and b): C₁₁ = 359, C₁₂ = 115, C₁₃ = 75.2, C₃₃ = 391, C₄₄ = 97.5.", "A polycrystal, by Hill's mean: bulk modulus 182 GPa, shear modulus 118 GPa, Young's modulus 291 GPa, Poisson's ratio 0.23."]}, "run_times": {"this_calculation": ["The learned potential PET-OMat, finite-difference Hessian to precondition DFT's relaxation, 4 runs (4 atoms): 9 to 11 s each on 4 vCPUs (AMD EPYC), summing to 40 s.", "VASP, LAK relaxation in a fixed cell for the elastic constants, 2 runs (4 atoms, 486 k-points, 3 steps): 96 s to 1.8 min each on 4 vCPUs (AMD EPYC).", "VASP, LAK relaxation in a fixed cell for the elastic constants, 2 runs (4 atoms, 486 k-points): 81 s (3 steps) and 98 s (4 steps) on 16 vCPUs (AMD EPYC).", "Together these used 64 vCPU-minutes."]}}